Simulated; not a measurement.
{"formula": "In6AsO12", "space_group": "R-3", "property": "relaxed structure and formation energy", "method": {"name": "r²SCAN", "program": "dft", "known_error": "On oxides and halides in our tests, it missed measured formation enthalpies by 0.07 eV per atom and volumes by 1% on average. Its competing phases and elements may have used any of our builds. Put on one zero, their energies agreed within 0.13 meV per atom in nine of ten, but about one magnetic run in fifty ended in another state."}, "notes": ["A learned potential took the relaxation's first steps, and DFT finished it. No distortion of lower symmetry was looked for, except any that an order of spins or orbitals brings, so the crystal may be unstable against one.", "The hull is built from a list of measured and predicted phases of these elements, in the same method. Most of those were relaxed by a learned potential and then loosely by DFT, which in a few left the potential's cell as it was.", "The states at the Fermi level are averaged over about 0.1 eV.", "A label such as O1 counts that element's sites, in the structure's order.", "Our list of phases has no other structure of this formula, so none was compared.", "r²SCAN can give a metal moments that are too large, or that the real one lacks, and can choose the wrong order."], "caution": "Some of these results are doubtful; see the notes after them.", "structure": {"cell": {"a": 9.364, "c": 8.964}, "sites": [["In", "18f", 0.0423, 0.2552, 0.6486], ["As", "3a", 0, 0, 0], ["O", "18f", 0.0256, 0.2237, 0.399], ["O", "18f", 0.0357, 0.181, 0.8887]], "relaxed_in": "r²SCAN", "before_relaxation": {"source": "a calculated one from the Alexandria database", "space_group": "R-3", "cell": {"a": 9.485, "c": 9.102}, "sites": [["In", "18f", 0.0435, 0.2562, 0.649], ["As", "3a", 0, 0, 0], ["O", "18f", 0.0263, 0.2241, 0.3996], ["O", "18f", 0.0376, 0.183, 0.8892]]}}, "values": {"formation_energy_eV_per_atom": -1.639, "energy_above_hull_meV_per_atom": 85, "cohesive_energy_eV_per_atom": 4.34, "band_gap_eV": 0.0, "states_at_fermi_level_per_eV_per_atom": 0.47, "unenhanced_sommerfeld_coefficient_mJ_per_K2_per_mol_of_atoms": 1.12, "density_g_per_cm3": 6.99, "volume_Å3_per_atom": 11.94, "magnetic_order": "ferromagnetic", "kind_of_order_is_decided_in_this_method": false, "net_moment_μB_per_formula_unit": 1.0, "dimensions_of_bonding": 3, "is_polar": false, "nearest_neighbours_Å": {"As–O": 1.85, "In–O": 2.06}, "neighbours": {"In": "7 O at 2.06 to 2.56 Å", "As": "6 O at 1.85 Å [AsO₆ octahedron, angles 86 to 94°]", "O1": "4 In at 2.06 to 2.25 Å", "O2": "1 As at 1.85 Å and 3 In (1 at 2.25, 1 at 2.32 and 1 at 2.56 Å)"}, "shortest_distances_of_other_pairs_Å": {"In–In": 3.42}, "lowest_mixture_of_other_formulas": [{"formula": "In2O3", "space_group": "Ia-3", "share_of_atoms": 0.658, "formation_energy_eV_per_atom": -1.851, "structure_is_from": "the Materials Project"}, {"formula": "InAsO4", "space_group": "Pbcn", "share_of_atoms": 0.316, "formation_energy_eV_per_atom": -1.599, "structure_is_from": "our own calculations"}, {"formula": "O2", "space_group": "C2/m", "share_of_atoms": 0.026, "formation_energy_eV_per_atom": -0.028, "structure_is_from": "the Materials Project"}], "energy_above_that_mixture_meV_per_atom": 85}, "notes_on_the_results": {"notes": ["Through its 7 O, In shares edges with 8 In and 1 As, and corners with 2 In and 1 As. Through its 6 O, As shares edges with 6 In, and corners with 6 In.", "The formation energy is relative to tetragonal In, black As (not its usual form) and O₂ molecules.", "The magnetic order is undecided, since a rougher run with opposed spins, which are slight within the atomic spheres, ended near or below parallel spins and wasn't followed up.", "Any gap is under 0.05 eV. Its Fermi level lies about 0.1 eV below a gap of about 1.9 eV, with 1 hole between them for every 19 atoms. The crystal's carriers and moments are those of holes in its anions' p bands. A functional without exact exchange spreads such holes too far, and so can a hybrid on the same symmetric structure. A real crystal would probably trap them, on single anions or in bonds between two, and not be a magnetic metal."]}, "run_times": {"relaxation_and_ground_state": ["The learned potential PET-MAD, first guess at the structure, which DFT may not use (19 atoms): 12 s on 4 vCPUs (AMD EPYC).", "r²SCAN single point, 2 runs (19 atoms): 10 s (128 k-points, light settings) and 15 s (54 k-points, spin-polarised) on 4 vCPUs (AMD EPYC).", "r²SCAN single point, 9 runs: from 6 s to 18 s (both of those: 19 atoms, 128 k-points, spin-polarised, light settings) on 16 vCPUs (AMD EPYC), summing to 1.9 min.", "r²SCAN relaxation, 2 runs (19 atoms, 160 k-points): 9 s (5 steps) and 20 s (spin-polarised, 7 steps) on 16 vCPUs (AMD EPYC).", "r²SCAN single point with band energies, 2 runs (19 atoms, 432 k-points, spin-polarised): 25 s (bands at 18 k-points) and 31 s (bands at 178 k-points) on 16 vCPUs (AMD EPYC).", "Together these used 55 vCPU-minutes."]}}